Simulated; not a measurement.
{"formula": "Tl2NiTiO6", "space_group": "C2/m", "property": "effective masses", "method": {"name": "r²SCAN+U without spin–orbit coupling or phonons, as the bare bands' conductivity masses, averaged over each edge's carriers at 300 K", "program": "The DFT code and BoltzTraP2 26.3.1"}, "notes": ["A carrier's mass is the harmonic mean over directions.", "The distance to the next band is the least at one k-point, among the states within 0.1 eV of the edge.", "The moments are held in their order, which a real crystal may have lost at 300 K. Another order, even of nearly the same energy, can halve or double a heavy mass.", "Values are capped at 50 mₑ. A heavier mass is only rough, and the interpolation's noise can make it far too light.", "These masses can depend strongly on the U, and with the same U two codes differed by a quarter in one of our tests. Real carriers in such a crystal may hop as small polarons, which are left out.", "The remaining notes are on the crystal's structure and ground state.", "In our tests on oxides of divalent Mn or Ni, the gap in r²SCAN with a U was mostly too narrow, by up to 1.8 eV.", "r²SCAN+U can choose the wrong magnetic order, or give one to a crystal that really has none."], "caution": "Some of these results are doubtful; see the notes after them.", "values": {"electron_mass_mₑ": 0.36, "electron_masses_by_direction_mₑ": {"at 5° from c": 0.31, "along b": 0.35, "at 5° from the normal to the bc plane": 0.42}, "electron_density_of_states_mass_mₑ": 0.35, "effective_density_of_conduction_states_at_300_K_per_cm3": 5.1e+18, "distance_to_the_next_conduction_band_of_its_spin_eV": 1.13, "hole_mass_mₑ": 3.2, "hole_masses_by_direction_mₑ": {"along b": 1.3, "at 20° from the normal to the ab plane": 7.0, "along [10−1]": "over 50"}, "hole_density_of_states_mass_mₑ": 4.8, "effective_density_of_valence_states_at_300_K_per_cm3": 2.6e+20, "distance_to_the_next_valence_band_of_its_spin_eV": 0.28}, "structure": {"cell": {"a": 9.496, "b": 5.526, "c": 5.32, "beta": 124.05}, "sites": [["Tl", "4i", 0.2474, 0, 0.7214], ["Ni", "2a", 0, 0, 0], ["Ti", "2d", 0, 0.5, 0.5], ["O", "4i", 0.2616, 0, 0.13], ["O", "8j", 0.0696, 0.2528, 0.326]], "relaxed_in": "r²SCAN+U (U = 2.4 eV on Ni and 1.4 eV on Ti)", "starting_structure": "a calculated one from the Alexandria database"}, "ground_state": {"method": "r²SCAN+U", "program": "dft", "energy_above_hull_meV_per_atom": 64, "magnetic_order": "antiferromagnetic"}, "notes_on_the_results": {"notes": ["Holes: 1.27 mₑ along b, 7.00 at 20° from the normal to the ab plane and 54 along [10−1], with a harmonic mean of 3.16. Their density-of-states mass, with all bands and valleys, is 4.79 mₑ. At the edge's own wavevector, the next band of its spin lies 0.40 eV lower. Among the states within 0.1 eV of the edge, that vertical distance falls to about 0.28 eV.", "The gap of these bands, 0.83 eV, is well under HSE06's, 1.68, but HSE06 can overstate the gaps of such compounds, so either may be the nearer.", "The magnetic cell is twice as large as the crystal's primitive cell. That folds the bands, so the next band can be the same one, brought from another wavevector.", "The remaining notes are on the crystal's structure and ground state.", "The crystal's relaxation began in space group C2 with 10 atoms in the primitive cell, and ended within 0.03 Å of the higher symmetry of space group C2/m."], "on_the_method": {"known_error": "We have no test on magnets or on bands as narrow as its holes', whose masses depend strongly on the functional and the U, and whose real carriers often hop as small polarons."}}, "run_times": {"this_property": ["r²SCAN+U single point with band energies, 5 runs (20 atoms, 192 k-points, spin-polarised): from 45 s (bands at 78 k-points) to 2.3 min (bands at 299 k-points) on 16 vCPUs, summing to 7.2 min.", "BoltzTraP2, band interpolation and Boltzmann transport (20 atoms, 8 bands, 595 irreducible k-points): 6 s on 4 vCPUs (AMD EPYC).", "Together these used 1.9 vCPU-hours."]}}